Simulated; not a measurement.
{"formula": "Mg2HgCdSe4", "space_group": "I-42m", "property": "surface energy and band edges", "of": {"face": "(1 0 1)", "terminations": ["half a plane of Se, with Hg at 0.65 Å beneath it as cut", "half a plane of Se, with Mg at 0.70 Å, Se at 1.42 Å and Cd at 2.05 Å beneath it as cut"]}, "method": {"name": "r²SCAN+rVV10 on a slab, with HSE06 for the band edges that are marked so", "program": "dft", "known_error": "In our tests on ten faces, ionisation energies were on average 0.4 eV off in HSE06 and 0.8 in r²SCAN, and up to 1.1 and 1.7 too low (MgO), and seven faces' affinities 0.3 and 0.4 eV off on average, and up to 0.9 and 1.2; the surface energy is untested."}, "notes": ["The band edges are the crystal's own, and leave out the face's states in the gap, which either side may hold.", "The cut leaves half of one plane on each side, and a face that ends in a whole plane can have very different values.", "The cut breaks 4.9 Mg–Se (2.56 Å), 3.7 Hg–Se (2.67 Å) and 1.2 Cd–Se (2.64 Å) bonds per nm², for the two new faces together.", "The slab's two sides differ, so its energy and stress are their means, and any pair of numbers is in the order of the terminations.", "The slab is bare and stoichiometric. A learned potential (PET-OMat) chose its cut and starting positions, from which r²SCAN+rVV10 relaxed it, with its middle held. A reconstruction may have been missed.", "The remaining notes are on the crystal's structure and ground state.", "The gap in r²SCAN+rVV10 is typically 20 to 30% too narrow, by our tests.", "With spin–orbit coupling a gap in r²SCAN+rVV10 is usually too narrow, so it needn't be nearer the real one than the gap without."], "caution": "Some of these results are doubtful; see the notes after them.", "values": {"mean_surface_energy_J_per_m2": 0.63, "ionisation_energy_eV": [6.61, 6.22], "electron_affinity_eV": [5.11, 4.72], "ionisation_energy_hse06_eV": [6.92, 6.52], "electron_affinity_hse06_eV": [4.94, 4.54], "filled_surface_states_above_valence_top_eV": 0.95, "mean_tensile_surface_stress_averaged_over_directions_N_per_m": 0.0, "outer_atoms_move_out_from_slab_middle_A": [{"Se": 0.22}, {"Se": 0.09}]}, "structure": {"cell": {"a": 6.047, "c": 11.946}, "sites": [["Mg", "4d", 0, 0.5, 0.25], ["Hg", "2a", 0, 0, 0], ["Cd", "2b", 0, 0, 0.5], ["Se", "8i", 0.2481, 0.2481, 0.3686]], "relaxed_in": "r²SCAN+rVV10", "starting_structure": "a calculated one from the Alexandria database", "slab": {"atoms": 64, "thickness_A": 21.6, "surface_cell": {"a": 7.35, "b": 11.27, "gamma": 102.1}}}, "ground_state": {"method": "r²SCAN+rVV10", "program": "dft", "energy_above_hull_meV_per_atom": 26, "magnetic_order": "none"}, "notes_on_the_results": {"notes": ["Relaxing forms new Mg–Se bonds of 2.55 Å in place of severed ones.", "It moves Cd atoms by up to 2.8 Å, so the values are of a face that has rearranged, and may no longer end as it was cut.", "The values leave out spin–orbit coupling, which takes the crystal's gap from 1.50 to 1.39 eV, and can move both band edges.", "Another cut of this face gives 0.7 J/m², as the mean of its two sides."]}, "run_times": {"this_property": ["The learned potential PET-OMat, first guess at the structure, which DFT may not use (8 atoms): 10 s on 4 vCPUs (AMD EPYC).", "The learned potential PET-OMat, screening and relaxations of candidate slabs, 3 runs (at most 128 atoms): from 32 s (1 face) to 3.4 min (13 faces) on 16 vCPUs (Intel Xeon), summing to 5.1 min.", "r²SCAN+rVV10 single point, 15 runs: from 21 s (32 atoms, 16 k-points, cell with vacuum) to 4.9 min (64 atoms, 40 k-points, cell with vacuum) on 16 vCPUs (AMD EPYC), summing to 23 min.", "r²SCAN+rVV10 single point, 8 runs: from 5 s (8 atoms, 54 k-points) to 80 s (16 atoms, 84 k-points) on 4 vCPUs, summing to 4.5 min.", "r²SCAN+rVV10 relaxation in a fixed cell, 8 runs (cell with vacuum): from 21 s (24 atoms, 9 k-points, 4 steps) to 3.0 min (64 atoms, 6 k-points, 9 steps) on 16 vCPUs (AMD EPYC), summing to 9.6 min.", "r²SCAN+rVV10 single point with band energies, 4 runs (cell with vacuum): from 33 s (32 atoms, 16 k-points, bands at 13 k-points) to 4.1 min (64 atoms, 12 k-points, bands at 17 k-points) on 16 vCPUs (AMD EPYC), summing to 9.2 min.", "r²SCAN+rVV10 single point with band energies, 2 runs (8 atoms, bands at 1 k-point): 8 s (32 k-points) and 12 s (75 k-points) on 4 vCPUs (AMD EPYC).", "HSE06 single point with band energies (8 atoms, 75 k-points, bands at 1 k-point): 57 s on 16 vCPUs (Intel Xeon).", "HSE06 single point, 2 runs (24 atoms, 4 k-points, cell with vacuum): 4.8 to 9.7 min each on 16 vCPUs (AMD EPYC).", "HSE06 single point, 2 runs (48 atoms, 6 k-points, cell with vacuum): 33 to 36 min each on 32 vCPUs (AMD EPYC).", "Together these used 54 vCPU-hours.", "These runs were for 4 cuts of its faces together."]}}